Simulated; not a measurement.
{"formula": "Ba6ZnMn2Cl6F12", "space_group": "P-3", "property": "Bader charges", "method": {"name": "r²SCAN+U (U = 1.7 eV on Mn), with Bader's analysis of the density", "program": "our DFT code", "known_error": "In our tests on over 100 crystals, our DFT code's and VASP's mean charges of an element differed by 0.01 e in the median, and by about 0.3 e at most, in perchlorates, where our DFT code's match a calculation with all the electrons."}, "notes": ["A Bader charge is not an oxidation state: in a salt it's usually smaller, and in an alloy it also counts how the atoms share the space.", "Our own script averages the atoms' charges, and gives any maximum of the density on a bond between two like atoms of a non-metal or metalloid to those atoms.", "The remaining notes are on the crystal's structure and ground state.", "In our tests on five chlorides and bromides, the gap in r²SCAN with a U was up to 1.5 eV too narrow. We have tested no fluoride, whose gap may be several eV too narrow.", "r²SCAN+U can choose the wrong magnetic order, or give one to a crystal that really has none."], "caution": "The crystal's structure or ground state is in some doubt; see the notes after the results.", "values": {"mean_charges_e": {"Ba": 1.7, "Zn": 1.23, "Mn": 1.63, "Cl": -0.75, "F": -0.85}, "mean_basin_volumes_Å3": {"Ba": 23.5, "Zn": 10.4, "Mn": 10.8, "Cl": 27.9, "F": 14.6}}, "structure": {"cell": {"a": 10.085, "c": 5.862}, "sites": [["Ba", "6g", 0.0918, 0.4037, 0.2522], ["Zn", "1a", 0, 0, 0], ["Mn", "2d", "1/3", "2/3", 0.7523], ["Cl", "6g", 0.0499, 0.225, 0.7651], ["F", "6g", 0.1604, 0.6398, 0.9873], ["F", "6g", 0.1614, 0.6439, 0.5144]], "relaxed_in": "r²SCAN+U (U = 1.7 eV on Mn)", "starting_structure": "a calculated one from the Materials Project"}, "ground_state": {"method": "r²SCAN+U", "program": "our DFT code", "energy_above_hull_meV_per_atom": 0, "magnetic_order": "ferromagnetic", "kind_of_order_is_decided_in_this_method": false}, "notes_on_the_results": {"notes": ["The remaining notes are on the crystal's structure and ground state.", "The magnetic order is undecided, since the lowest states are too close to rank with confidence.", "The gap depends on the order: in r²SCAN+U and on the same k-points, another state, with opposed spins and no net moment, has a gap that is 0.08 eV wider."]}, "run_times": {"this_property": ["Our DFT code, r²SCAN+U single point with Bader charges (27 atoms, 112 k-points, spin-polarised): 1.7 min on 16 vCPUs (Intel Xeon)."]}}